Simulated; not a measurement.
{"formula": "Rb3PrTb2Te6", "space_group": "C2/m", "property": "relaxed structure and formation energy", "method": {"name": "r²SCAN+rVV10", "program": "our DFT code"}, "notes": ["A learned potential took the relaxation's first steps, and DFT finished it. No distortion of lower symmetry was looked for, except any that an order of spins or orbitals brings, so the crystal may be unstable against one.", "The values with spin–orbit coupling rest on a further run, with no atom moved. All the others leave it out. In our tests on six compounds, our DFT code and VASP differed by 0.01 eV per atom on average in the coupling's effect on the formation energy.", "The hull is built from a list of measured and predicted phases of these elements, in the same method. Most of those were relaxed by a learned potential and then loosely by DFT, which in a few left the potential's cell as it was.", "A label such as Rb1 counts that element's sites, in the structure's order.", "The formation energy is relative to bcc Rb, double hcp Pr, hcp Tb (taken without spin, though weak 5d moments would lower that metal by about 20 meV per atom in r²SCAN with 4f frozen) and trigonal Te.", "Our list of phases has no other structure of this formula, so none was compared.", "Pr and Tb are calculated as trivalent, with their 4f electrons held in the core, so those moments and levels are left out. Their PAW files are pslibrary's, regenerated with an added f projector that was set by agreement with VASP.", "Holding 4f in the core leaves false steps in formation energy from one lanthanide to the next. The energy above the hull mostly cancels these steps. A frozen 4f shell overstates the lanthanides' contraction. In our r²SCAN tests against measured cells, insulators' volumes were typically 2% too large with Pr or Nd and 1 to 2% too small with Dy to Tm, against 0.5% too large with Y, La or Lu.", "The gap in r²SCAN+rVV10 is typically 20 to 30% too narrow, by our tests.", "With spin–orbit coupling a gap in r²SCAN+rVV10 is usually too narrow, so it needn't be nearer the real one than the gap without.", "Its values with spin–orbit coupling are our DFT code's without it, plus the changes that VASP finds in r²SCAN, since our DFT code can't add it with our PAW files that hold 4f electrons in the core."], "structure": {"cell": {"a": 7.869, "b": 13.63, "c": 8.841, "beta": 107.27}, "sites": [["Rb", "2a", 0, 0, 0], ["Rb", "4g", 0, 0.3361, 0], ["Pr", "2d", 0, 0.5, 0.5], ["Tb", "4h", 0, 0.1671, 0.5], ["Te", "4i", 0.2261, 0, 0.7039], ["Te", "8j", 0.2394, 0.3291, 0.7052]], "relaxed_in": "r²SCAN+rVV10", "before_relaxation": {"source": "a calculated one from the Alexandria database", "space_group": "C2/m", "cell": {"a": 7.948, "b": 13.767, "c": 8.965, "beta": 107.2}, "sites": [["Rb", "2a", 0, 0, 0], ["Rb", "4g", 0, 0.3354, 0], ["Pr", "2d", 0, 0.5, 0.5], ["Tb", "4h", 0, 0.1669, 0.5], ["Te", "4i", 0.2257, 0, 0.7015], ["Te", "8j", 0.2382, 0.3293, 0.7022]]}}, "values": {"formation_energy_eV_per_atom": -1.66, "energy_above_hull_meV_per_atom": 2, "band_gap_eV": 1.55, "gap_is_direct": false, "least_direct_gap_eV": 2.12, "density_g_per_cm3": 5.43, "volume_Å3_per_atom": 37.73, "magnetic_order_without_4f_moments": "none", "formation_energy_with_spin_orbit_eV_per_atom": -1.646, "band_gap_with_spin_orbit_eV": 1.26, "least_direct_gap_with_spin_orbit_eV": 2.0, "dimensions_of_bonding": 3, "is_polar": false, "nearest_neighbours_Å": {"Tb–Te": 3.11, "Pr–Te": 3.19, "Rb–Te": 3.58}, "neighbours": {"Rb1": "6 Te (2 at 3.58 and 4 at 3.64 Å) [RbTe₆ octahedron, angles 77 to 103°]", "Rb2": "6 Te (2 at 3.59, 2 at 3.62 and 2 at 3.64 Å) [RbTe₆ octahedron, angles 77 to 104°]", "Pr": "6 Te (2 at 3.19 and 4 at 3.20 Å) [PrTe₆ octahedron, angles 86 to 94°]", "Tb": "6 Te (4 at 3.11 and 2 at 3.12 Å) [TbTe₆ octahedron, angles 86 to 92°]", "Te1": "2 Tb at 3.11 Å, 1 Pr at 3.19 Å and 3 Rb (1 at 3.58 and 2 at 3.62 Å)", "Te2": "2 Tb at 3.11 and 3.12 Å, 1 Pr at 3.20 Å and 3 Rb (1 at 3.59 and 2 at 3.64 Å)"}, "lowest_mixture_of_other_formulas": [{"formula": "RbTbTe2", "space_group": "R-3m", "share_of_atoms": 0.667, "formation_energy_eV_per_atom": -1.657, "structure_is_by_analogy": true}, {"formula": "RbPrTe2", "space_group": "R-3m", "share_of_atoms": 0.333, "formation_energy_eV_per_atom": -1.672, "structure_is_by_analogy": true}], "energy_above_that_mixture_meV_per_atom": 2}, "notes_on_the_results": {"notes": ["Through its 6 Te, Pr shares edges with 6 Tb. Through its 6 Te, Tb shares edges with 3 Pr and 3 Tb. That count leaves out Rb.", "No moments survive from a start with parallel spins.", "The band gap is indirect, from Γ to the zone-boundary point k = (0, 1, 0). The least direct gap lies at a point near k = (0, 0.84, 0). Here k is in the reciprocal axes of the conventional cell.", "In VASP's r²SCAN, the gap with spin–orbit coupling is 1.30 eV, against 1.60 eV without it. Its band edges weren't searched for again with spin–orbit coupling, so its gap with that may be too wide."], "on_the_method": {"known_error": "On compounds with a large volume per atom in our tests, it missed measured formation enthalpies by 0.06 eV per atom and volumes by 1.7% on average. Its competing phases and elements may have used any of our builds. Put on one zero, their energies agreed within 0.13 meV per atom in nine of ten, but about one magnetic run in fifty ended in another state."}}, "run_times": {"relaxation_and_ground_state": ["The learned potential PET-OMat, first guess at the structure, which DFT may not use (12 atoms): 10 s on 4 vCPUs (AMD EPYC).", "Our DFT code, r²SCAN+rVV10 single point (12 atoms, 3×3×3 k-mesh, spin-polarised): 23 s on 4 vCPUs (Intel Xeon).", "Our DFT code, r²SCAN+rVV10 relaxation, 2 runs (12 atoms): 11 s (3×3×3 k-mesh, 5 steps) and 26 s (100 k-points, 2 steps) on 16 vCPUs (Intel Xeon).", "Our DFT code, r²SCAN+rVV10 single point with band energies, 3 runs (12 atoms, 3×3×3 k-mesh): from 14 s (bands at 46 k-points) to 23 s (bands at 65 k-points) on 16 vCPUs (Intel Xeon), summing to 55 s.", "Our DFT code, r²SCAN+rVV10 single point with band energies (12 atoms, 3×3×3 k-mesh, bands at 8 k-points): 36 s on 4 vCPUs (Intel Xeon)."]}}